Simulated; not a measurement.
{"film": "hydrogenated amorphous silicon carbonitride (SiCN:H) with 39% H", "gas": "HF", "method": "Plane-wave PAW DFT in VASP 6.6.1, at Γ, in fixed periodic cells with one neutral molecule or atom of the gas. The learned potential PET-MAD-S 1.6, with D3, proposed the sites and paths, and chose the optimiser's steps. Any structure here was then relaxed on r²SCAN+rVV10's own forces, with a cutoff of 400 eV and VASP's standard PAW datasets for most non-metals. Those settings also gave the vibrations, and leave multiple bonds such as N₂'s about 1% too long. Energies are single points at those structures, with more accurate datasets and a cutoff of 600 eV, in r²SCAN+rVV10, rev-vdW-DF2, PBE0-D3(BJ) and r²SCAN. The last lacks long-range dispersion, and any of them may prefer another site or path than the first's. Spin is assumed to be absent. Energies have no zero-point or thermal term, unless they say so.", "cells": "The film is modelled by 5 periodic cells, with no surface, which were chosen from 12 for a low energy and a wide gap. Each was built from chosen groups, with no dangling bond, by Wooten, Winer and Weaire's bond switching on our own rough springs, at a chosen 1.9 g/cm³, so its chemistry is assumed, and a deposited film has more defects. The learned potential PET-MAD-S 1.6 then relaxed each, with or without a brief anneal, and kept whichever of 50 or more local disturbances lowered it, and r²SCAN+rVV10 relaxed it to zero stress. This case tried 5 of them, with their atoms relaxed again in VASP.", "check_against_measurements": "This case has no verdict of its own. r²SCAN+rVV10's medians, with zero-point energy, were compared with measurements by marks that were set beforehand. For He, Ne, H₂, O₂, Ar and N₂ in plain, melt-quenched amorphous SiO₂ they're 0.07 eV from silica glass's heats of solution on average, and five bind too strongly. That passes the mark of 0.1 eV, but is 64% of their mean size, so it shows little more than that they're small. SiO₂ of ordinary density that was built by bond switching does the same.", "known_errors": "These are in r²SCAN+rVV10, with percentages of the values' mean size. A case's cells scatter by 0.12 eV (33%) on average, as a standard deviation, so a median of five is itself rough. In cells of 22 films, nearly all of light elements, eight k-points, relaxing at the final settings, or single points in a second code (our DFT code) each moved the value by at most 0.006 eV (under 2%) on average, as did eight copies of the cell with one molecule, in the learned potential. A harder search from another seed found a site more than 0.05 eV lower in 1 of 30 cells, by 0.38 eV (57% of that one).", "film_alone": {"atoms_in_a_cell": {"Si": 36, "N": 22, "C": 28, "H": 54}, "density_g_per_cm3": 1.9, "median_gap_at_Γ_eV": {"r²SCAN+rVV10": 3.89, "rev-vdW-DF2": 3.31, "PBE0-D3(BJ)": 5.46, "r²SCAN": 3.99}}, "definitions": "A cell's energy of solution is that of moving one molecule or atom from the vacuum to the lowest site found in that cell, and is negative where it binds. The gas has to stay whole, with no new covalent bond, though it may bind to a metal's ion, and H₂O, NH₃, HF and H₂ to any cation. The potential relaxed it from dozens of starts in each cell, and r²SCAN+rVV10 from the lowest few of those. A real film also has rare sites that cells so small lack, which could hold the first of a gas more tightly. The gas's vibrations are harmonic, with the film held. One whose force constant is negative or under 0.05 eV/Å² is listed as soft, and is raised to that wherever it's used. The film's strain energy is that of its atoms as they stand, with the gas taken away, minus the relaxed film's. Two of the film's atoms count as bonded up to 0.33 Å beyond their covalent radii's sum, but not a metal to a metal, Si or Ge, nor two cations that only share an edge. A bond is listed as broken or made only if their distance also changes by more than 0.5 Å.", "cells_with_a_value": 5, "doubts": ["Some of these results are doubtful; see the notes after them."], "free_gas_in_r²SCAN+rVV10": {"bonds_Å": [0.929], "wavenumbers_per_cm": [4100]}, "median_energy_of_solution_eV": {"r²SCAN+rVV10": -0.8, "rev-vdW-DF2": -0.74, "PBE0-D3(BJ)": -0.7, "r²SCAN": -0.66}, "methods_with_dispersion_agree": {"on_the_sign": true, "spread_eV": 0.1, "as_a_percent_of_r²SCAN+rVV10's": 13}, "r²SCAN+rVV10's_median_with_the_gas's_zero-point_energy_eV": -0.76, "by_cell": {"cell 1": {"energy_above_the_free_gas_eV": {"r²SCAN+rVV10": -0.74, "rev-vdW-DF2": -0.67, "PBE0-D3(BJ)": -0.63, "r²SCAN": -0.59}, "r²SCAN+rVV10": {"zero-point_energy_above_the_free_gas's_eV": 0.02, "gas's_wavenumbers_per_cm": [110, 180, 360, 1250, 1290, 1300], "gas's_bonds_Å": [1.098], "nearest_contacts_Å": "H···N 1.34, F···H 1.90, F···H 2.11, H···H 2.21, H···H 2.40, H···Si 2.49", "gas's_Bader_charge": -0.17, "from_its_centre_to_the_untouched_film's_nearest_atom_Å": 1.89, "film's_largest_move_Å": "H 0.32", "film's_strain_energy_eV": 0.19, "film's_bonds_changed": "none", "gas's_atoms_from_its_centre_Å": "F -0.03 0.02 0.04; H 0.54 -0.38 -0.81", "film's_atoms_within_4_Å_of_that_centre": "H -0.68 -1.73 0.38; H -1.22 1.75 -0.19; H 1.80 -0.98 0.90; N 1.25 -0.90 -1.83; H -1.42 0.20 -2.08; H -1.28 -0.70 2.21; H 0.86 1.87 1.82; N -1.13 -2.63 0.18; N 2.13 -1.90 0.63; H 1.83 2.24 -0.74; C -1.26 2.75 0.26; H -0.79 2.64 -1.74; Si 2.03 -2.35 -1.02; Si -0.38 2.69 1.90; C -1.15 0.07 -3.13; Si 0.03 -1.36 -3.11; Si 2.26 0.51 -2.49; H -0.54 3.41 -0.26; H -2.86 -1.37 -1.39; Si -2.09 -2.61 -1.25; C 2.71 1.96 -1.34; C -1.92 -1.11 3.00; N -0.92 -2.73 -2.60; H 3.48 1.62 -0.63"}}, "cell 2": {"energy_above_the_free_gas_eV": {"r²SCAN+rVV10": -0.79, "rev-vdW-DF2": -0.75, "PBE0-D3(BJ)": -0.67, "r²SCAN": -0.63}, "r²SCAN+rVV10": {"zero-point_energy_above_the_free_gas's_eV": 0.03, "gas's_wavenumbers_per_cm": [110, 150, 330, 1180, 1210, 1580], "gas's_bonds_Å": [1.064], "nearest_contacts_Å": "H···N 1.41, F···H 1.82, H···H 1.85, F···H 2.20, F···H 2.37, F···H 2.45", "gas's_Bader_charge": -0.14, "from_its_centre_to_the_untouched_film's_nearest_atom_Å": 1.76, "film's_largest_move_Å": "H 0.99", "film's_strain_energy_eV": 0.32, "film's_bonds_changed": "none", "gas's_atoms_from_its_centre_Å": "F -0.02 0.03 0.04; H 0.37 -0.53 -0.78", "film's_atoms_within_4_Å_of_that_centre": "H 0.17 0.12 1.85; H 1.92 0.93 0.55; H -0.55 1.84 -1.40; N 0.89 -1.32 -1.83; H -1.73 -0.84 1.57; H 0.83 -2.34 1.01; H 0.78 -2.23 -1.37; H -0.98 2.46 0.68; N 0.05 0.28 2.86; N -1.80 -0.65 -2.48; C -0.59 1.98 -2.49; C 3.00 1.16 0.58; Si -0.29 -1.21 -3.22; C -2.66 -0.88 2.16; Si 2.61 -0.96 -2.20; C 2.60 0.89 -2.38; Si -2.93 -1.71 -1.62; H 0.41 2.86 2.41; Si 1.08 1.49 -3.28; N -2.33 -2.92 -0.50; Si -2.28 2.70 1.36; H 0.07 -3.57 -1.50; Si -2.07 1.01 -3.11; Si 0.37 -3.33 2.02; N 3.04 -1.30 2.12; Si 0.62 1.82 3.44; Si -3.86 -0.21 0.95; C -3.57 1.69 0.57"}}, "cell 3": {"energy_above_the_free_gas_eV": {"r²SCAN+rVV10": -0.8, "rev-vdW-DF2": -0.73, "PBE0-D3(BJ)": -0.73, "r²SCAN": -0.66}, "r²SCAN+rVV10": {"zero-point_energy_above_the_free_gas's_eV": 0.05, "gas's_wavenumbers_per_cm": [70, 170, 290, 1040, 1150, 2220], "gas's_bonds_Å": [1.02], "nearest_contacts_Å": "H···N 1.49, F···H 1.75, H···Si 2.42, H···H 2.64, H···H 2.67, F···N 2.73", "gas's_Bader_charge": -0.11, "from_its_centre_to_the_untouched_film's_nearest_atom_Å": 1.75, "film's_largest_move_Å": "H 0.13", "film's_strain_energy_eV": 0.1, "film's_bonds_changed": "none", "gas's_atoms_from_its_centre_Å": "F -0.04 0.02 0.01; H 0.83 -0.46 -0.18", "film's_atoms_within_4_Å_of_that_centre": "H -0.62 -0.18 1.65; N 2.12 -1.00 -0.71; H 1.84 1.53 1.22; N -0.79 -0.62 2.56; H 0.32 2.77 -0.23; H -0.52 2.21 -1.65; H -0.88 -2.67 1.02; Si 2.16 -0.05 -2.16; H 2.28 -0.44 2.06; N 2.30 1.52 -1.67; H -0.69 -2.31 -2.22; C -0.19 3.11 -1.12; N 0.89 -0.44 -3.26; H -3.21 -0.08 1.29; Si -0.77 -2.33 2.47; C 2.48 2.39 1.00; H 0.09 2.32 2.82; C 3.02 -1.22 1.84; Si 3.68 -0.85 0.16; H 1.83 3.25 0.81; Si 2.53 -2.72 -0.95; H -3.43 -0.93 -1.48; Si 0.41 -2.13 -3.20; H 2.10 2.24 -2.36; H -1.11 3.66 -0.83"}}, "cell 4": {"energy_above_the_free_gas_eV": {"r²SCAN+rVV10": -0.82, "rev-vdW-DF2": -0.74, "PBE0-D3(BJ)": -0.7, "r²SCAN": -0.67}, "r²SCAN+rVV10": {"zero-point_energy_above_the_free_gas's_eV": 0.06, "gas's_wavenumbers_per_cm": [80, 190, 270, 1070, 1140, 2260], "gas's_bonds_Å": [1.018], "nearest_contacts_Å": "H···N 1.53, F···H 2.16, F···H 2.31, F···H 2.39, H···H 2.49, H···N 2.55", "gas's_Bader_charge": -0.11, "from_its_centre_to_the_untouched_film's_nearest_atom_Å": 2.25, "film's_largest_move_Å": "H 0.13", "film's_strain_energy_eV": 0.09, "film's_bonds_changed": "none", "gas's_atoms_from_its_centre_Å": "F 0.05 0.00 -0.01; H -0.95 0.05 0.19", "film's_atoms_within_4_Å_of_that_centre": "H -0.36 -1.91 0.91; H -0.23 2.25 -0.39; H 1.76 -1.33 1.02; N -2.46 -0.07 0.39; H 1.39 0.52 -2.15; H -1.52 -1.04 -1.98; N -0.95 2.41 -1.10; N -1.11 -2.08 1.58; H 2.30 -1.47 -0.95; Si -0.88 1.36 -2.47; C -1.99 -0.13 -2.36; C 0.88 1.04 -2.97; Si -2.61 -1.83 0.77; H -0.07 2.10 2.54; H 1.71 -0.88 2.68; C 2.26 -1.50 1.98; Si -3.25 0.39 -1.13; H -1.70 -2.90 -1.32; Si -3.11 1.00 1.57; N 0.00 -0.28 3.69; Si -0.60 -1.87 3.21; Si -0.72 1.29 3.60; N -2.71 2.61 1.08; H 3.20 1.48 1.76; Si -2.42 3.12 -0.52; C -2.68 -2.85 -0.83"}}, "cell 5": {"energy_above_the_free_gas_eV": {"r²SCAN+rVV10": -0.86, "rev-vdW-DF2": -0.83, "PBE0-D3(BJ)": -0.78, "r²SCAN": -0.73}, "r²SCAN+rVV10": {"zero-point_energy_above_the_free_gas's_eV": 0.05, "gas's_wavenumbers_per_cm": [90, 100, 240, 1030, 1070, 2410], "gas's_bonds_Å": [1.009], "nearest_contacts_Å": "H···N 1.54, F···H 2.18, F···H 2.23, H···Si 2.58, F···H 2.59, H···Si 2.73", "gas's_Bader_charge": -0.1, "from_its_centre_to_the_untouched_film's_nearest_atom_Å": 2.23, "film's_largest_move_Å": "H 0.41", "film's_strain_energy_eV": 0.09, "film's_bonds_changed": "none", "gas's_atoms_from_its_centre_Å": "F 0.04 -0.03 -0.01; H -0.68 0.64 0.23", "film's_atoms_within_4_Å_of_that_centre": "H -0.11 -1.80 1.26; H 1.88 0.86 0.87; N -1.58 1.75 0.80; H -1.00 -2.29 -0.76; H 0.13 -0.55 2.71; N -0.44 -2.43 1.99; N 2.47 1.16 1.65; C 0.07 0.43 3.16; H -2.56 -1.71 0.84; Si -0.97 1.81 2.51; H 1.37 -3.18 0.10; Si -1.24 3.30 0.04; H 2.27 2.47 -1.18; H -3.05 1.04 -1.74; H 3.65 -0.52 -0.32; Si 1.57 1.53 3.06; Si -2.15 -2.32 2.12; Si -3.48 1.51 0.62; H 1.72 -2.80 -2.00; H -1.37 2.85 -2.32"}}}, "notes_on_the_results": {"doubts": ["The gas broke up or bonded to the film in 57 of the learned potential's 1050 relaxations to a site. Those runs are left out. Many starts force it into tight places, so that share isn't a likelihood. Such a reaction could hold it more tightly, or carry it through in another form."]}, "run_times": ["r²SCAN+rVV10 relaxation and vibrations of the free gas, in VASP (2 atoms): 341 s on 16 vCPUs (Intel Xeon).", "single points in r²SCAN+rVV10, then rev-vdW-DF2, then r²SCAN, then PBE0-D3(BJ), in VASP, 16 runs (2 to 142 atoms): 238 to 1,350 s each on 16 vCPUs (AMD EPYC, Intel Xeon).", "r²SCAN+rVV10 relaxation of the film alone, in VASP, 7 runs (140 atoms): 214 to 388 s each on 16 vCPUs (AMD EPYC, Intel Xeon).", "the search for sites and paths with the learned potential PET-MAD-S 1.6, 5 runs (142 atoms): 6,263 to 10,456 s each on 16 vCPUs (AMD EPYC).", "r²SCAN+rVV10 relaxation of the gas at a site, in VASP, 20 runs (142 atoms): 139 to 462 s each on 16 vCPUs (AMD EPYC, Intel Xeon).", "r²SCAN+rVV10 search for the saddle at a top, in VASP, 44 runs (142 atoms): 344 to 3,846 s each on 16 vCPUs (AMD EPYC, Intel Xeon).", "r²SCAN+rVV10 relaxations from both sides of the highest top, in VASP, 5 runs (142 atoms): 778 to 1,648 s each on 16 vCPUs (AMD EPYC, Intel Xeon).", "single points in r²SCAN+rVV10, in VASP, 10 runs (140 atoms): 169 to 331 s each on 16 vCPUs (AMD EPYC, Intel Xeon).", "r²SCAN+rVV10 vibrations of the gas in the held film, in VASP, 10 runs (142 atoms): 516 to 941 s each on 16 vCPUs (AMD EPYC, Intel Xeon)."]}